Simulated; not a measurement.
{"formula": "HgAlCl4", "space_group": "P-1", "property": "relaxed structure and formation energy", "method": {"name": "r²SCAN+rVV10", "program": "dft", "known_error": "On crystals of molecules or chains in our tests, it missed measured formation enthalpies by 0.07 eV per atom and volumes by 3% on average. Its competing phases and elements may have used any of our builds. Put on one zero, their energies agreed within 0.13 meV per atom in nine of ten, but about one magnetic run in fifty ended in another state."}, "notes": ["The values with spin–orbit coupling rest on a further run, with no atom moved. All the others leave it out.", "The hull is built from a list of measured and predicted phases of these elements, in the same method. Most of those were relaxed by a learned potential and then loosely by DFT, which in a few left the potential's cell as it was.", "The cohesive energy is relative to free atoms, and not to free molecules.", "A label such as Cl1 counts that element's sites, in the structure's order.", "The formation energy is relative to solid Hg, fcc Al and Cl₂ molecules.", "Our list of phases has no other structure of this formula, so none was compared.", "In a crystal of molecules, the gap in r²SCAN+rVV10 was typically 35 to 45% narrower than by G₀W₀ in our tests."], "structure": {"cell": {"a": 6.329, "b": 6.375, "c": 9.142, "alpha": 97.66, "beta": 94.66, "gamma": 118.51}, "sites": [["Hg", "2i", 0.1409, 0.0487, 0.123], ["Al", "2i", 0.222, 0.566, 0.7509], ["Cl", "2i", 0.11, 0.4428, 0.3248], ["Cl", "2i", 0.1967, 0.2228, 0.6746], ["Cl", "2i", 0.3246, 0.6654, 0.9894], ["Cl", "2i", 0.4781, 0.1489, 0.3358]], "relaxed_in": "r²SCAN+rVV10", "before_relaxation": {"source": "a guess, made by putting other elements into another crystal's structure, and relaxing or resizing it with learned potentials", "space_group": "P-1", "cell": {"a": 6.488, "b": 6.5, "c": 9.642, "alpha": 97.12, "beta": 96.14, "gamma": 119.76}, "sites": [["Hg", "2i", 0.1082, 0.0605, 0.1308], ["Al", "2i", 0.2287, 0.5667, 0.7607], ["Cl", "2i", 0.0954, 0.4359, 0.3185], ["Cl", "2i", 0.1868, 0.2216, 0.6814], ["Cl", "2i", 0.3271, 0.6639, 0.9869], ["Cl", "2i", 0.4737, 0.1604, 0.3243]]}}, "values": {"formation_energy_eV_per_atom": -1.481, "energy_above_hull_meV_per_atom": 2, "cohesive_energy_eV_per_atom": 3.1, "band_gap_eV": 3.14, "gap_is_direct": false, "least_direct_gap_eV": 3.24, "density_g_per_cm3": 3.87, "volume_Å3_per_atom": 26.4, "magnetic_order": "none", "formation_energy_with_spin_orbit_eV_per_atom": -1.476, "band_gap_with_spin_orbit_eV": 3.13, "least_direct_gap_with_spin_orbit_eV": 3.24, "dimensions_of_bonding": 0, "is_polar": false, "nearest_neighbours_Å": {"Al–Cl": 2.13, "Hg–Cl": 2.54}, "neighbours": {"Hg": "3 Cl (1 at 2.54, 1 at 2.99 and 1 at 3.01 Å) and 1 Hg at 2.56 Å [HgCl₃, with angles of 77, 81 and 85°; 2 more Cl at 3.31 to 3.32 Å]", "Al": "4 Cl (2 at 2.13, 1 at 2.14 and 1 at 2.21 Å) [AlCl₄ tetrahedron, angles 105 to 113°]", "Cl1": "1 Al at 2.13 Å and 1 Hg at 3.01 Å (Al–Cl–Hg 109°)", "Cl2": "1 Al at 2.13 Å and 1 Hg at 2.99 Å (Al–Cl–Hg 97°)", "Cl3": "1 Al at 2.14 Å", "Cl4": "1 Al at 2.21 Å and 1 Hg at 2.54 Å (Al–Cl–Hg 97°)"}, "shortest_distances_of_other_pairs_Å": {"Hg–Al": 3.56}, "lowest_mixture_of_other_formulas": [{"formula": "AlCl3", "space_group": "C2/m", "share_of_atoms": 0.667, "formation_energy_eV_per_atom": -1.856, "structure_is_from": "the Materials Project"}, {"formula": "HgCl", "space_group": "I4/mmm", "share_of_atoms": 0.333, "formation_energy_eV_per_atom": -0.738, "structure_is_from": "the Materials Project"}], "energy_above_that_mixture_meV_per_atom": 2}, "notes_on_the_results": {"notes": ["DFT reaches this structure both by itself and after a learned potential has taken the relaxation's first steps. No distortion of lower symmetry was looked for, except any that an order of spins or orbitals brings, so the crystal may be unstable against one.", "Through its 3 Cl, Hg shares corners with 3 Al. Through its 4 Cl, Al shares corners with 3 Hg.", "The strongest bonds, judged by their lengths, form separate Hg₂Al₂Cl₈ groups, and the shortest contact between those is Hg–Cl at 2.99 Å.", "No moments survive from a start with parallel spins.", "The band gap is indirect, from a point near k = (0.38, 0, 0.25) to the zone-boundary point k = (0, 0, 0.5). The least direct gap lies at a point near k = (0.35, −0.19, 0.37). Here k is in the reciprocal axes of the conventional cell."]}, "run_times": {"relaxation_and_ground_state": ["The learned potential PET-MAD, first guess at the structure, which DFT may not use (12 atoms): 12 s on 4 vCPUs (AMD EPYC).", "r²SCAN+rVV10 single point, 2 runs (12 atoms, 32 k-points, spin-polarised): 4 to 10 s each on 16 vCPUs (AMD EPYC).", "r²SCAN+rVV10 single point (12 atoms, 18 k-points): 8 s on 4 vCPUs (Intel Xeon).", "r²SCAN+rVV10 relaxation, 3 runs (12 atoms): from 9 s (18 k-points, 7 steps) to 25 s (32 k-points, 10 steps) on 16 vCPUs (AMD EPYC), summing to 47 s.", "r²SCAN+rVV10 single point with band energies, 3 runs (12 atoms, 40 k-points): from 6 s (bands at 15 k-points) to 10 s (bands at 145 k-points) on 16 vCPUs (AMD EPYC), summing to 24 s.", "r²SCAN+rVV10+SOC single point with band energies (12 atoms, 18 k-points, bands at 15 k-points): 6 s on 16 vCPUs (AMD EPYC).", "Together these used 26 vCPU-minutes."]}}